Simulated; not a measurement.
{"material": "amorphous SiO₂/largely crystalline HfO₂ with an oxide layer of 50% Ba and 50% Ga", "family": "dipole layers between amorphous silica and largely crystalline hafnia", "design": {"dopant": "Ga", "codopant": "Ba", "share": 50}, "added_cations_1e14_per_cm2": {"Ba": 3.63, "Ga": 3.63}, "method": "Learned potentials made this structure. NEP89 quenched the two films, and PET-MAD relaxed them, and then, with every mass set to 25 u, melted the middle of the stack at 5000 K, held it at 3200 K for 4.5 ps, cooled it to 1400 K in 9 ps and then to 100 K, and relaxed it. r²SCAN at 500 eV (PAW, Γ point, dipole correction) then relaxed it for up to 12 steps, towards 0.12 eV/Å. Atoms tagged 0 stayed where the potentials put them, and those tagged 2 moved as one body. The undoped stacks' and crystalline oxides' values were calculated beforehand in the DFT code, with the same PAW files. A threshold shift is the vacuum step of a blank, which is the same stack with a layer of HfO₂, less this stack's.", "check_against_measurements": "This method missed its check: for six elements, differences between mean shifts were 0.32 V off, where 0.25 was allowed and predicting no change gives 0.44. That supports a large change's direction, and not its size. The other quantities are unchecked. No measured shift was compared for Ba. No measured shift was compared for Ga.", "limits": "There is no silicon channel, gate metal or fixed charge, and the layer was put at the interface by hand. The potentials have no explicit long-range electrostatics. PET-MAD's energies favour large dipoles more than r²SCAN's do, so it probably exaggerates differences between layers. The slab's free faces can set its gap. The melt's height is fixed by an assumed volume for each oxide, which the added thickness mostly repeats.", "note": "This is one small glass. Its step scatters from glass to glass by 0.6 to 1.2 V, depending on the layer, so only the mean of many is a prediction. A state's shares are as the DFT code divides it among the atoms, and another division would give other shares.", "zero_of_the_shifts": "The blank only adds HfO₂ to HfO₂, which should shift nothing, yet its vacuum step lies 0.26 ± 0.05 V from that of the stack with no layer, for an unknown cause. So the zero of these shifts is unsure by about that much, and those from the blank were mostly more negative than the measured ones.", "threshold_shift_of_all_cells_V": {"mean": -0.695, "standard_error": 0.082, "cells": 128, "mean_from_the_stack_with_no_layer": -0.43}, "r2SCAN": {"vacuum_step_hafnia_less_silica_eV": -1.5, "slab_gap_eV": 3.771, "highest_filled_state_shares": {"O": 0.94, "Si": 0.04, "Hf": 0.0, "Ga": 0.0, "Ba": 0.02}, "lowest_empty_state_shares": {"O": 0.42, "Si": 0.01, "Hf": 0.52, "Ga": 0.04, "Ba": 0.01}, "threshold_shift_V": -0.044, "largest_force_left_eV_per_angstrom": 0.428, "dopants": {"Ba": {"effective_coordination_number": 5.09, "oxygen_bond_angstrom": 2.712, "share_of_its_oxygens_on_Si": 0.89, "share_of_its_oxygens_on_Hf": 0.32}, "Ga": {"effective_coordination_number": 4.36, "oxygen_bond_angstrom": 1.893, "share_of_its_oxygens_on_Si": 0.38, "share_of_its_oxygens_on_Hf": 0.75}}, "Si_O_Si_bridges": 39, "oxygens_on_one_Si": 18, "O_O_bonds": 0}, "structure_from_the_learned_potentials": {"cell_angstrom": [10.5, 10.5, 29.0], "elements": "O Si Si Si O O O Si O O O O O O O Si O O Si Si O O Si O O Si O O Si O Si O Si O Si O O O Si O O O O O Si Si O O O Si O O O O Si O O Si O O O O O Si O Si O Si Si Si O O O O O Hf O Hf O O Hf Hf Hf Hf Hf O O O Hf O O O O Hf O Hf O O O O O O O O O O O O O Hf O Hf Hf O Hf Hf O O O O Hf Hf O O O Hf O O Hf O Hf Hf Hf O O O Hf O O O O Hf O O Ga Ga O Ba O O O O O Ba O O Ga Ba O Ga Ba O", "tags": "111010100110101011000100100011101000011111101111011010101000010100111010111121111111212121222221221212221222122122211111211122211122221122122121111111111111111111", "positions_angstrom": [[8.869, 10.38, 16.545], [6.567, 9.736, 10.433], [10.293, 9.507, 16.553], [6.634, 8.382, 7.492], [2.461, 6.835, 15.7], [3.826, 2.789, 8.806], [7.055, 8.791, 11.694], [9.465, 2.589, 8.259], [0.504, 2.255, 7.796], [7.324, 7.363, 13.876], [1.959, 7.358, 9.867], [0.215, 10.23, 7.753], [4.116, 0.382, 13.299], [9.564, 5.928, 6.072], [7.366, 0.638, 10.469], [0.152, 10.073, 6.118], [0.752, 3.089, 11.635], [7.785, 2.922, 11.829], [8.408, 1.641, 5.823], [4.251, 2.934, 7.267], [5.741, 6.997, 7.493], [2.816, 9.215, 11.805], [5.97, 5.375, 7.414], [7.142, 5.053, 6.351], [5.016, 10.008, 10.775], [5.689, 0.572, 6.085], [8.088, 7.968, 6.948], [10.138, 7.206, 8.382], [0.711, 1.471, 11.542], [1.66, 5.466, 12.57], [6.284, 3.282, 12.36], [8.391, 1.663, 7.457], [3.864, 2.828, 10.408], [6.766, 9.087, 8.934], [2.854, 0.858, 6.13], [1.548, 0.157, 5.458], [4.211, 0.313, 5.415], [1.076, 0.924, 10.012], [0.455, 6.901, 9.798], [6.244, 4.833, 12.787], [5.313, 3.058, 11.096], [8.617, 9.798, 13.654], [2.96, 4.128, 10.797], [4.683, 4.481, 6.968], [7.306, 8.875, 13.342], [3.961, 7.394, 15.385], [4.444, 6.675, 13.985], [9.139, 2.534, 9.806], [3.076, 2.492, 6.205], [5.955, 2.396, 15.204], [0.505, 5.194, 10.094], [6.43, 4.784, 8.85], [9.912, 7.384, 10.93], [9.149, 4.119, 7.863], [4.771, 10.29, 14.64], [2.651, 0.53, 7.74], [3.973, 9.046, 15.312], [9.586, 7.378, 6.849], [9.504, 0.503, 5.424], [8.792, 3.213, 5.424], [6.974, 1.133, 5.234], [3.333, 1.444, 11.079], [6.045, 9.573, 6.579], [3.747, 10.487, 11.749], [5.433, 1.809, 7.121], [8.686, 4.574, 6.369], [9.65, 0.99, 11.747], [8.437, 1.699, 10.985], [1.425, 4.54, 11.29], [1.196, 0.878, 8.374], [6.081, 2.24, 13.575], [10.424, 8.464, 5.952], [8.374, 2.598, 20.034], [3.355, 2.671, 18.16], [1.344, 3.16, 19.823], [6.75, 9.195, 19.599], [10.184, 1.382, 21.951], [3.273, 4.073, 19.563], [5.014, 7.946, 20.077], [8.059, 4.89, 15.135], [4.875, 1.227, 18.581], [9.883, 3.941, 19.46], [10.466, 9.629, 19.782], [3.256, 9.145, 19.566], [6.684, 5.162, 23.339], [8.374, 4.061, 17.852], [4.935, 9.114, 23.704], [10.21, 5.881, 18.71], [4.936, 7.746, 22.234], [2.403, 5.346, 18.395], [3.18, 3.911, 21.754], [6.684, 6.629, 21.945], [10.187, 3.911, 21.757], [10.184, 5.16, 23.342], [3.182, 1.382, 21.948], [8.13, 1.37, 18.095], [4.931, 3.864, 23.704], [1.437, 9.11, 23.705], [6.221, 9.738, 14.2], [10.183, 6.63, 21.949], [5.109, 5.17, 19.097], [1.436, 3.863, 23.716], [1.433, 1.053, 23.766], [8.434, 1.056, 23.765], [4.971, 10.42, 20.043], [8.43, 6.308, 23.763], [6.691, 3.909, 21.756], [4.935, 1.054, 23.758], [6.912, 7.462, 18.363], [4.934, 2.495, 22.233], [6.691, 9.158, 21.75], [1.616, 1.53, 18.145], [1.433, 7.745, 22.231], [1.433, 6.307, 23.763], [8.435, 7.747, 22.231], [6.333, 5.756, 14.638], [1.819, 1.884, 16.064], [0.549, 10.179, 17.816], [10.11, 2.33, 17.929], [8.199, 5.21, 20.092], [10.184, 10.407, 23.337], [1.192, 6.444, 17.322], [1.407, 8.187, 20.017], [0.433, 4.904, 16.216], [3.186, 6.631, 21.949], [6.686, 10.41, 23.335], [10.186, 9.159, 21.75], [3.209, 0.128, 18.138], [6.696, 3.947, 19.577], [8.624, 8.105, 20.123], [1.433, 2.498, 22.24], [8.436, 2.499, 22.238], [3.183, 10.406, 23.335], [8.439, 3.865, 23.715], [1.365, 0.465, 19.998], [5.39, 3.882, 15.43], [3.183, 5.159, 23.34], [6.688, 1.381, 21.946], [4.952, 2.748, 20.15], [4.936, 6.307, 23.766], [8.437, 9.113, 23.707], [9.296, 3.768, 16.098], [3.183, 9.158, 21.748], [10.272, 7.944, 16.918], [0.949, 1.107, 14.694], [5.05, 6.866, 18.284], [6.436, 2.504, 18.15], [8.206, 5.39, 10.431], [9.809, 2.067, 14.786], [8.586, 10.495, 19.467], [0.512, 9.848, 15.144], [4.986, 1.108, 15.643], [5.178, 6.713, 16.311], [2.646, 4.259, 14.795], [1.382, 0.891, 12.904], [3.44, 7.81, 18.091], [8.554, 0.678, 14.868], [0.694, 8.302, 12.877], [7.466, 1.989, 15.787], [8.512, 6.651, 18.998], [3.952, 6.935, 11.142], [6.496, 10.498, 18.03]]}, "structure_after_r2SCAN": {"cell_angstrom": [10.5, 10.5, 29.0], "elements": "O Si Si Si O O O Si O O O O O O O Si O O Si Si O O Si O O Si O O Si O Si O Si O Si O O O Si O O O O O Si Si O O O Si O O O O Si O O Si O O O O O Si O Si O Si Si Si O O O O O Hf O Hf O O Hf Hf Hf Hf Hf O O O Hf O O O O Hf O Hf O O O O O O O O O O O O O Hf O Hf Hf O Hf Hf O O O O Hf Hf O O O Hf O O Hf O Hf Hf Hf O O O Hf O O O O Hf O O Ga Ga O Ba O O O O O Ba O O Ga Ba O Ga Ba O", "tags": "111010100110101011000100100011101000011111101111011010101000010100111010111121111111212121222221221212221222122122211111211122211122221122122121111111111111111111", "positions_angstrom": [[8.903, 10.172, 16.076], [6.624, 9.752, 10.408], [10.358, 9.44, 16.261], [6.634, 8.382, 7.492], [2.518, 6.829, 15.448], [3.826, 2.789, 8.806], [7.003, 8.668, 11.579], [9.465, 2.589, 8.259], [0.504, 2.255, 7.796], [7.393, 7.313, 13.783], [1.963, 7.291, 9.879], [0.215, 10.23, 7.753], [4.113, 0.316, 13.275], [9.564, 5.928, 6.072], [7.578, 0.541, 10.444], [0.152, 10.073, 6.118], [0.908, 3.045, 11.619], [7.828, 2.842, 11.861], [8.408, 1.641, 5.823], [4.251, 2.934, 7.267], [5.741, 6.997, 7.493], [3.025, 9.134, 11.616], [5.97, 5.375, 7.414], [7.142, 5.053, 6.351], [5.151, 10.257, 10.757], [5.689, 0.572, 6.085], [8.088, 7.968, 6.948], [10.138, 7.206, 8.382], [0.821, 1.437, 11.496], [1.678, 5.466, 12.492], [6.291, 3.219, 12.235], [8.391, 1.663, 7.457], [3.915, 2.812, 10.387], [6.766, 9.087, 8.934], [2.854, 0.858, 6.13], [1.548, 0.157, 5.458], [4.211, 0.313, 5.415], [1.099, 0.87, 9.984], [0.476, 6.801, 9.751], [6.235, 4.78, 12.605], [5.425, 2.946, 10.92], [8.753, 9.672, 13.353], [3.083, 4.15, 10.813], [4.683, 4.481, 6.968], [7.399, 8.792, 13.186], [4.039, 7.316, 15.13], [4.522, 6.647, 13.724], [9.188, 2.554, 9.816], [3.076, 2.492, 6.205], [6.074, 2.342, 15.042], [0.588, 5.09, 9.994], [6.43, 4.784, 8.85], [9.933, 7.217, 10.91], [9.149, 4.119, 7.863], [4.912, 10.225, 14.525], [2.651, 0.53, 7.74], [4.178, 8.952, 15.195], [9.586, 7.378, 6.849], [9.504, 0.503, 5.424], [8.792, 3.213, 5.424], [6.974, 1.133, 5.234], [3.325, 1.473, 11.088], [6.045, 9.573, 6.579], [3.808, 10.5, 11.693], [5.433, 1.809, 7.121], [8.686, 4.574, 6.369], [9.754, 1.046, 11.784], [8.535, 1.678, 10.99], [1.512, 4.516, 11.231], [1.196, 0.878, 8.374], [5.918, 2.205, 13.418], [10.424, 8.464, 5.952], [8.583, 2.374, 19.558], [3.591, 2.455, 17.731], [1.557, 2.803, 19.424], [6.936, 8.918, 19.13], [10.374, 1.085, 21.471], [3.54, 3.799, 19.144], [5.166, 7.689, 19.616], [8.177, 4.777, 14.736], [5.101, 0.996, 18.038], [10.097, 3.795, 19.096], [10.568, 9.197, 19.258], [3.351, 9.042, 19.157], [6.874, 4.864, 22.86], [8.426, 4.33, 17.511], [5.125, 8.816, 23.224], [10.482, 5.681, 18.428], [5.125, 7.448, 21.754], [2.599, 5.019, 17.969], [3.369, 3.614, 21.274], [6.873, 6.332, 21.465], [10.377, 3.613, 21.277], [10.373, 4.863, 22.862], [3.371, 1.084, 21.468], [8.386, 1.066, 17.729], [5.12, 3.567, 23.224], [1.626, 8.813, 23.226], [6.368, 9.77, 13.997], [10.372, 6.332, 21.469], [5.287, 4.927, 18.721], [1.625, 3.566, 23.236], [1.622, 0.756, 23.286], [8.623, 0.759, 23.285], [5.126, 10.164, 19.51], [8.62, 6.011, 23.283], [6.88, 3.612, 21.276], [5.124, 0.757, 23.278], [7.052, 7.191, 17.938], [5.124, 2.198, 21.753], [6.881, 8.861, 21.27], [1.805, 1.366, 17.776], [1.623, 7.448, 21.751], [1.622, 6.009, 23.283], [8.624, 7.45, 21.752], [6.435, 5.646, 14.456], [1.994, 1.778, 15.793], [0.383, 10.383, 17.479], [10.158, 2.414, 17.462], [8.449, 4.976, 19.844], [10.373, 10.11, 22.857], [1.565, 6.509, 17.309], [1.54, 7.769, 19.474], [0.54, 4.919, 15.909], [3.375, 6.333, 21.469], [6.876, 10.113, 22.856], [10.376, 8.862, 21.27], [3.344, -0.056, 17.655], [6.938, 3.741, 19.124], [8.802, 7.779, 19.628], [1.623, 2.2, 21.76], [8.625, 2.202, 21.758], [3.372, 10.109, 22.855], [8.628, 3.567, 23.235], [1.646, -0.078, 19.556], [5.562, 3.828, 15.349], [3.372, 4.862, 22.86], [6.877, 1.084, 21.466], [5.19, 2.465, 19.668], [5.125, 6.01, 23.286], [8.627, 8.816, 23.227], [9.484, 3.772, 15.794], [3.373, 8.861, 21.269], [10.454, 8.008, 17.009], [1.098, 0.962, 14.487], [5.16, 6.645, 17.973], [6.737, 2.269, 17.709], [8.245, 5.327, 10.456], [10.009, 1.969, 14.553], [8.718, 10.203, 19.139], [0.727, 9.673, 14.943], [5.152, 1.022, 15.575], [5.209, 6.558, 16.051], [2.724, 4.235, 14.656], [1.52, 0.691, 12.736], [3.423, 7.536, 17.773], [8.691, 0.644, 14.456], [0.928, 8.121, 12.714], [7.625, 1.905, 15.371], [8.648, 6.265, 18.486], [4.131, 6.887, 10.914], [6.726, 10.241, 17.59]]}, "run_times": ["melt and quench of 2 cells with the learned potential PET-MAD, 64 runs (162 atoms): 2,363 to 5,085 s each on 4 vCPUs (AMD EPYC, Intel Xeon).", "r²SCAN relaxation, 128 runs (162 atoms): 105 to 721 s each on 16 vCPUs (AMD EPYC, Intel Xeon).", "HSE06 single point, 4 runs (162 atoms): 420 to 1,134 s each on 16 vCPUs (AMD EPYC, Intel Xeon)."]}